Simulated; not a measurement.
{"formula": "YbAl2", "space_group": "Fd-3m", "property": "relaxed structure and ground state", "method": {"name": "LDA", "program": "dft", "in_general": "The crystal is relaxed with density functional theory in a plane-wave PAW code, using LDA, the local density approximation, with spin. DFT starts from a learned potential's guess (PET-MAD or PET-OMat) where that lies near the starting structure, and from the starting structure too where the guess goes far. A few collinear magnetic orders are tried wherever a moment survives, and the relaxation keeps the starting symmetry unless such an order lowers it. All this is at 0 K, for perfectly ordered crystals, without zero-point energy, spin–orbit coupling, a Hubbard U or long-range dispersion forces.", "caveats": ["Its PAW files were made for PBE, and in tests two programs' LDA formation energies typically differed by 0.01 eV per atom, and by 0.02 in oxides."]}, "notes": ["Yb's 4f electrons are in the valence. Functionals often place such levels poorly, and we haven't tested LDA on them."], "structure": {"origin_choice": 2, "cell": {"a": 7.696}, "sites": [["Yb", "8a", 0.125, 0.125, 0.125], ["Al", "16d", 0.5, 0.5, 0.5]], "relaxed_in": "LDA", "starting_structure": "a calculated one from the Materials Project", "before_relaxation": {"space_group": "Fd-3m", "origin_choice": 2, "cell": {"a": 7.973}, "sites": [["Yb", "8a", 0.125, 0.125, 0.125], ["Al", "16d", 0.5, 0.5, 0.5]]}}, "values": {"volume_Å3_per_atom": 18.99, "density_g_per_cm3": 6.62, "formation_energy_eV_per_atom": -0.458, "band_gap_eV": 0.0, "magnetic_order": "none"}, "notes_on_the_results": {"notes": ["Relaxed YbAl₂: space group Fd-3m, 6 atoms in the primitive cell, 18.99 Å³ per atom, 6.62 g/cm³", "Neighbours: Yb has 12 Al at 3.19 Å and 4 Yb at 3.33 Å. Al has 6 Al at 2.72 Å and 6 Yb at 3.19 Å [icosahedron].", "Formation energy: −0.458 eV per atom, from fcc Yb (space group Fm-3m) and fcc Al (space group Fm-3m).", "Magnetism: no moments. No lower state came from starting with parallel or opposed spins.", "Band gap (LDA): none, so it is a metal. The density of states at the Fermi level, averaged over about 0.1 eV, is 0.88 per eV per atom."]}, "run_times": {"this_calculation": ["LDA single point, 12 runs: from 2 s (6 atoms, 7×7×7 k-mesh, light settings) to 56 s (12 atoms, 216 k-points, spin-polarised, light settings) on 4 vCPUs, summing to 3.6 min.", "LDA relaxation (6 atoms, 7×7×7 k-mesh, 5 steps): 21 s on 4 vCPUs (Intel Xeon).", "LDA single point with band energies (6 atoms, 7×7×7 k-mesh, bands at 72 k-points): 8 s on 4 vCPUs (Intel Xeon).", "Together these used 16 vCPU-minutes."]}}